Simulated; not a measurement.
{"formula": "SrCu2SiS4", "space_group": "I222", "property": "large polarons", "method": {"name": "r²SCAN, by Fröhlich's model and Feynman's solution of it, from the band masses, the Born charges and the vibrations at Γ", "program": "dft", "known_error": "In our tests on six simple semiconductors and halides, the electrons' coupling lay within 20% of the value that follows from measurements in five (listed by Devreese, arXiv:cond-mat/0004497) and was half of it in CuCl (whose measured phonon we took from memory), and holes, edges of d or f bands and compounds of Pb, Bi or Po weren't tested."}, "notes": ["The remaining notes are on the crystal's structure and ground state.", "r²SCAN puts Cu's and Ag's filled d levels too high, so such a compound's gap is typically 0.6 to 1.1 eV too narrow, and can close."], "structure": {"cell": {"a": 6.17, "b": 6.789, "c": 7.741}, "sites": [["Sr", "2a", 0, 0, 0], ["Cu", "4j", 0, 0.5, 0.179], ["Si", "2c", 0, 0, 0.5], ["S", "8k", 0.2008, 0.1801, 0.34]], "relaxed_in": "r²SCAN", "starting_structure": "a calculated one from the Alexandria database"}, "values": {"electron_frohlich_coupling": null, "electron_polaron_binding_meV": null, "electron_polaron_mass_m_e": null, "hole_frohlich_coupling": null, "hole_polaron_binding_meV": null, "hole_polaron_mass_m_e": null, "mean_longitudinal_polar_phonon_meV": null}, "ground_state": {"method": "r²SCAN", "program": "dft", "energy_above_hull_meV_per_atom": 39, "magnetic_order": "none"}, "notes_on_the_results": {"notes": ["A vibration at Γ is imaginary, at 46i cm⁻¹, so the crystal would distort. That vibration's kinetic energy is 93% Cu. The model can't be solved with that vibration. ε∞, which doesn't depend on the vibrations, is 6.07."]}, "run_times": {"this_property": ["r²SCAN DFPT Γ-point phonons, permittivity and Born charges with their ground state (8 atoms, 5×5×5 k-mesh, further k-points of its own for the field's response): 60 s on 16 vCPUs (Intel Xeon).", "r²SCAN single point with band energies (8 atoms, 4×4×4 k-mesh, bands at 56 k-points): 21 s on 4 vCPUs (Intel Xeon).", "Together these used 17 vCPU-minutes."]}}